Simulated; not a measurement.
{"formula": "CaSn(BO3)2", "space_group": "R-3", "property": "shifts of the vibrations at Γ with pressure", "method": {"name": "harmonic modes at Γ, from force constants by perturbation theory in r²SCAN, in cells with 2% less and more volume, with the shape and atoms relaxed", "program": "The DFT code, with our own scripts for the modes and their slopes", "known_error": "In our tests on 14 insulators without moments, half of 62 measured slopes, all under 10 cm⁻¹ per GPa, were met within 0.4, and nine in ten within 1.1."}, "notes": ["A Grüneisen parameter is −d ln ν/d ln V, and a slope is that times the frequency over the bulk modulus, both at zero pressure and 0 K.", "Polar modes are taken at their transverse frequencies.", "In our tests, two codes' Grüneisen parameters differed by up to 0.15 for lines above 170 cm⁻¹, and mostly by up to 0.4 for those from 90 to 150, and none under 90 was compared.", "The values leave out spin–orbit coupling.", "The remaining notes are on the crystal's structure and ground state.", "The gap in r²SCAN is typically 20 to 30% too narrow, by our tests."], "structure": {"cell": {"a": 4.868, "c": 16.104}, "sites": [["Ca", "3a", 0, 0, 0], ["Sn", "3b", 0, 0, 0.5], ["B", "6c", 0, 0, 0.2396], ["O", "18f", 0.0292, 0.7331, 0.2419]], "relaxed_in": "r²SCAN", "starting_structure": "a measured one from the Crystallography Open Database"}, "values": {"highest_mode_slope_cm-1_per_GPa": 5.2, "highest_mode_gruneisen_parameter": 0.51, "least_gruneisen_parameter_of_modes_from_50_cm-1": -0.28, "modes": [{"frequency_cm-1": 170, "symmetry": "Eu", "allowed_in": "infrared", "gruneisen_parameter": 0.07, "slope_cm-1_per_GPa": 0.1, "kinetic_energy_and_motion": "Ca 46%, O 42%"}, {"frequency_cm-1": 196, "symmetry": "Au", "allowed_in": "infrared", "gruneisen_parameter": -0.28, "slope_cm-1_per_GPa": -0.5, "kinetic_energy_and_motion": "O 65%, Ca 28%"}, {"frequency_cm-1": 215, "symmetry": "Eg", "allowed_in": "Raman", "gruneisen_parameter": 0.95, "slope_cm-1_per_GPa": 1.7, "kinetic_energy_and_motion": "O 90%; shifts BO₃ groups"}, {"frequency_cm-1": 238, "symmetry": "Eu", "allowed_in": "infrared", "gruneisen_parameter": 1.39, "slope_cm-1_per_GPa": 2.7, "kinetic_energy_and_motion": "O 41%, Ca 35%, Sn 24%"}, {"frequency_cm-1": 276, "symmetry": "Ag", "allowed_in": "Raman", "gruneisen_parameter": 0.6, "slope_cm-1_per_GPa": 1.4, "kinetic_energy_and_motion": "O 90%"}, {"frequency_cm-1": 289, "symmetry": "Au", "allowed_in": "infrared", "gruneisen_parameter": 1.45, "slope_cm-1_per_GPa": 3.4, "kinetic_energy_and_motion": "Ca 55%, Sn 34%"}, {"frequency_cm-1": 376, "symmetry": "Eu", "allowed_in": "infrared", "gruneisen_parameter": 1.47, "slope_cm-1_per_GPa": 4.5, "kinetic_energy_and_motion": "O 67%, Sn 21%"}, {"frequency_cm-1": 386, "symmetry": "Eg", "allowed_in": "Raman", "gruneisen_parameter": 1.4, "slope_cm-1_per_GPa": 4.4, "kinetic_energy_and_motion": "O 93%; turns BO₃ groups"}, {"frequency_cm-1": 402, "symmetry": "Au", "allowed_in": "infrared", "gruneisen_parameter": 1.75, "slope_cm-1_per_GPa": 5.8, "kinetic_energy_and_motion": "O 64%, Sn 18%, B 15%; stretches Sn–O"}, {"frequency_cm-1": 445, "symmetry": "Ag", "allowed_in": "Raman", "gruneisen_parameter": 1.42, "slope_cm-1_per_GPa": 5.2, "kinetic_energy_and_motion": "O 76%, B 24%"}, {"frequency_cm-1": 646, "symmetry": "Eg", "allowed_in": "Raman", "gruneisen_parameter": 0.53, "slope_cm-1_per_GPa": 2.8, "kinetic_energy_and_motion": "O 93%; bends BO₃ groups"}, {"frequency_cm-1": 659, "symmetry": "Eu", "allowed_in": "infrared", "gruneisen_parameter": 0.64, "slope_cm-1_per_GPa": 3.5, "kinetic_energy_and_motion": "O 90%; bends BO₃ groups"}, {"frequency_cm-1": 727, "symmetry": "Au", "allowed_in": "infrared", "gruneisen_parameter": -0.11, "slope_cm-1_per_GPa": -0.7, "kinetic_energy_and_motion": "B 74%, O 26%; bends BO₃ groups"}, {"frequency_cm-1": 747, "symmetry": "Ag", "allowed_in": "Raman", "gruneisen_parameter": -0.02, "slope_cm-1_per_GPa": -0.1, "kinetic_energy_and_motion": "B 66%, O 34%; bends BO₃ groups"}, {"frequency_cm-1": 958, "symmetry": "Ag", "allowed_in": "Raman", "gruneisen_parameter": 0.45, "slope_cm-1_per_GPa": 3.6, "kinetic_energy_and_motion": "O 100%; stretches B–O symmetrically"}, {"frequency_cm-1": 960, "symmetry": "Au", "allowed_in": "infrared", "gruneisen_parameter": 0.46, "slope_cm-1_per_GPa": 3.6, "kinetic_energy_and_motion": "O 99%; stretches B–O symmetrically"}, {"frequency_cm-1": 1238, "symmetry": "Eg", "allowed_in": "Raman", "gruneisen_parameter": 0.54, "slope_cm-1_per_GPa": 5.5, "kinetic_energy_and_motion": "B 76%, O 24%; stretches B–O antisymmetrically"}, {"frequency_cm-1": 1241, "symmetry": "Eu", "allowed_in": "infrared", "gruneisen_parameter": 0.51, "slope_cm-1_per_GPa": 5.2, "kinetic_energy_and_motion": "B 74%, O 26%; stretches B–O antisymmetrically"}], "bulk_modulus_GPa": 122, "percent_change_of_axes_for_1_percent_of_volume": {"a": 0.19, "c": 0.62}}, "ground_state": {"method": "r²SCAN", "program": "dft", "energy_above_hull_meV_per_atom": 0, "magnetic_order": "none"}, "notes_on_the_results": {"notes": ["A separate calculation of its harmonic spectrum, by frozen waves, found no imaginary mode at its own wavevectors."]}, "run_times": {"this_property": ["r²SCAN relaxation in a fixed cell, 5 runs (10 atoms, 432 k-points): from 4 s (2 steps) to 10 s (5 steps) on 16 vCPUs (AMD EPYC), summing to 37 s.", "r²SCAN DFPT Γ-point phonons with their ground state, 3 runs (10 atoms, 98 k-points): 12 to 14 s each on 16 vCPUs (AMD EPYC), summing to 38 s.", "Together these used 20 vCPU-minutes."]}}